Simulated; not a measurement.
{"formula": "C6H4Cl2CuN2S", "space_group": "P2_1/m", "property": "surface energy and band edges", "of": {"face": "(1 0 0)", "termination": "2 Cl, with C4N2H2S at 1.47 Å beneath it as cut"}, "method": {"name": "r²SCAN+rVV10 on a slab, with HSE06 for the band edges that are marked so", "program": "dft", "known_error": "Magnets with a gap are untested, and on ten faces of other crystals ionisation energies were on average 0.8 eV too low in r²SCAN and 0.4 eV off in HSE06, and up to 1.7 and 1.1 too low."}, "notes": ["The slab was started in the crystal's magnetic order, and no other was tried at the face.", "The band edges are the crystal's own, and leave out the face's states in the gap.", "Layers, chains or molecules can stay where the learned potential left them, with forces under the limit, so the outer atoms' moves are unsure.", "The moments are sizes, for each element's outermost atoms, however deep those lie. Each is within a sphere whose radius is about 0.4 of its atom's shortest bond, so a change in that bond at the face changes the value by that alone.", "The cut breaks 3.7 Cu–Cl (2.82 Å) bonds per nm², for the two new faces together.", "The slab's atoms weren't shaken in DFT, so any distortion that orders the orbitals at the face may have been missed. In our tests with a U on six faces whose ions have a choice of orbitals, shaking lowered two surface energies, by 12 and 23%.", "The slab is bare and stoichiometric. A learned potential (PET-OMat) chose its cut and starting positions, from which r²SCAN+rVV10 relaxed it, with its middle held. A reconstruction may have been missed.", "The remaining notes are on the crystal's structure and ground state.", "r²SCAN binds monovalent Cu in halides too weakly against divalent Cu and the metal, by 0.3 to 0.5 eV for each Cu atom in our tests against measurement. So it makes the real CuCl, CuBr and CuI unstable, and halides with less Cu too stable.", "Without a U, the gap in r²SCAN+rVV10 of a compound with moments on an open d shell can be several times too narrow.", "r²SCAN+rVV10 can choose the wrong magnetic order, or give one to a crystal that really has none."], "values": {"surface_energy_J_per_m2": 0.21, "ionisation_energy_eV": 7.21, "electron_affinity_eV": 5.99, "ionisation_energy_hse06_eV": 7.73, "electron_affinity_hse06_eV": 5.23, "gap_at_face_eV": 1.05, "filled_surface_states_above_valence_top_eV": 0.17, "tensile_surface_stress_averaged_over_directions_N_per_m": 0.0, "outer_atoms_move_out_from_slab_middle_A": {"Cl": 0.02}, "moment_within_spheres_of_topmost_atoms_μB": {"Cu": 0.6}, "their_moment_within_spheres_in_the_crystal_μB": {"Cu": 0.61}}, "structure": {"cell": {"a": 3.681, "b": 12.391, "c": 8.694, "beta": 98.87}, "sites": [["Cu", "2a", 0, 0, 0], ["C", "4f", 0.0033, 0.1342, 0.6321], ["C", "4f", 0.0316, 0.692, 0.2315], ["C", "4f", 0.0471, 0.1928, 0.5026], ["N", "4f", 0.0638, 0.6516, 0.0898], ["H", "4f", -0.0015, 0.0471, 0.6329], ["H", "4f", 0.083, 0.1511, 0.3965], ["S", "2e", 0.9037, 0.25, 0.0304], ["Cl", "4f", 0.4642, 0.0607, 0.1831]], "relaxed_in": "r²SCAN+rVV10", "starting_structure": "a measured one from the Crystallography Open Database", "slab": {"atoms": 192, "thickness_A": 21.8, "surface_cell": {"a": 8.69, "b": 12.39, "gamma": 90.0}}}, "ground_state": {"method": "r²SCAN+rVV10", "program": "dft", "energy_above_hull_meV_per_atom": 264, "magnetic_order": "antiferromagnetic"}, "run_times": {"this_property": ["The learned potential PET-OMat, first guess at the structure, which DFT may not use (32 atoms): 10 s on 4 vCPUs (AMD EPYC).", "The learned potential PET-OMat, screening and relaxations of candidate slabs, 4 runs: from 2.2 min (at most 96 atoms, 1 face) to 14 min (at most 200 atoms, 9 faces) on 16 vCPUs, summing to 24 min.", "r²SCAN+rVV10 relaxation in a fixed cell, 6 runs (spin-polarised, cell with vacuum): from 40 s (32 atoms, 10 k-points, 9 steps) to 4.1 min (192 atoms, 4 k-points, 5 steps) on 16 vCPUs (Intel Xeon), summing to 15 min.", "r²SCAN+rVV10 single point, 14 runs (spin-polarised): from 13 s (32 atoms, 42 k-points) to 3.7 min (192 atoms, 6 k-points, cell with vacuum) on 16 vCPUs (Intel Xeon), summing to 14 min.", "r²SCAN+rVV10 single point with band energies, 4 runs (spin-polarised): from 16 s (32 atoms, 20 k-points, bands at 1 k-point) to 5.5 min (192 atoms, 6 k-points, bands at 17 k-points, cell with vacuum) on 16 vCPUs (Intel Xeon), summing to 11 min.", "HSE06 single point with band energies (32 atoms, 20 k-points, bands at 4 k-points, spin-polarised): 88 s on 16 vCPUs (AMD EPYC).", "HSE06 single point, 3 runs (spin-polarised, cell with vacuum): from 93 s (32 atoms, 10 k-points) to 4.9 min (64 atoms, 4 k-points) on 16 vCPUs (Intel Xeon), summing to 11 min.", "Together these used 21 vCPU-hours.", "These runs were for 3 cuts of its faces together."]}}